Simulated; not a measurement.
{"formula": "Ti6NbZn", "space_group": "P4/mmm", "property": "Bader charges", "method": {"name": "r²SCAN, with Bader's analysis of the density", "program": "our DFT code", "known_error": "In our tests on over 100 crystals, our DFT code's and VASP's mean charges of an element differed by 0.01 e in the median, and by about 0.3 e at most, in perchlorates, where our DFT code's match a calculation with all the electrons."}, "notes": ["Sites are numbered by element in the order of the structure's list, and are given only where an element's atoms differ by 0.05 e or more.", "A Bader charge is not an oxidation state: in a salt it's usually smaller, and in an alloy it also counts how the atoms share the space.", "Our own script averages the atoms' charges, and gives any maximum of the density on a bond between two like atoms of a non-metal or metalloid to those atoms.", "Electrons between the atoms, as in an electride, count as an atom's unless the density has a maximum there.", "The remaining notes are on the crystal's structure and ground state.", "r²SCAN can give a metal moments that are too large, or that the real one lacks, and can choose the wrong order."], "values": {"mean_charges_e": {"Ti": 0.5, "Nb": -1.58, "Zn": -1.4}, "charges_of_unlike_sites_e": {"Ti1": 0.38, "Ti2": 0.56}, "mean_basin_volumes_Å3": {"Ti": 14.7, "Nb": 26.1, "Zn": 21.6}}, "structure": {"cell": {"a": 6.241, "c": 3.488}, "sites": [["Ti", "2e", 0, 0.5, 0.5], ["Ti", "4j", 0.2508, 0.2508, 0], ["Nb", "1b", 0, 0, 0.5], ["Zn", "1d", 0.5, 0.5, 0.5]], "relaxed_in": "r²SCAN", "starting_structure": "a calculated one from the Alexandria database"}, "ground_state": {"method": "r²SCAN", "program": "our DFT code", "energy_above_hull_meV_per_atom": 49, "magnetic_order": "ferrimagnetic"}, "run_times": {"this_property": ["Our DFT code, r²SCAN single point with Bader charges (8 atoms, 640 k-points, spin-polarised): 1.9 min on 4 vCPUs (AMD EPYC)."]}}